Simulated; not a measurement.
{"formula": "Au6InSn", "space_group": "I4/mmm", "property": "electric field gradients and quadrupole couplings", "method": {"name": "r²SCAN", "program": "dft", "known_error": "These runs use's own PAW data, which differ from the ground state's."}, "notes": ["The gradients are for atoms at rest. Vzz is the tensor's principal value of largest size. A coupling is the size of eQVzz/h, for the isotope's tabulated quadrupole moment Q (Stone, IAEA, INDC(NDS)-0833, 2021). A site's number counts its element's sites in the structure's order.", "Spin–orbit coupling is left out, which can move the gradients at and beside Au, In and Sn. In our tests it moved some heavy elements' by next to nothing, and Bi's in Bi₂Se₃ by over half."], "caution": "Some of these results are doubtful; see the notes after them.", "structure": {"cell": {"a": 5.219, "c": 11.281}, "sites": [["Au", "4e", 0, 0, 0.2478], ["Au", "8g", 0, 0.5, 0.1267], ["In", "2a", 0, 0, 0], ["Sn", "2b", 0, 0, 0.5]], "relaxed_in": "r²SCAN", "starting_structure": "a calculated one from the Alexandria database"}, "values": {"sites": {"Au1": {"Vzz_1e21_V_per_m2": -1.18, "asymmetry": 0.0, "Vzz_axis": "along c (along its bonds to In and Sn)", "isotope": "197Au", "quadrupole_coupling_size_MHz": 15.6, "highest_NQR_line_MHz": 7.82}, "Au2": {"Vzz_1e21_V_per_m2": -17.3, "asymmetry": 0.14, "Vzz_axis": "along c (towards a neighbouring Au)", "isotope": "197Au", "quadrupole_coupling_size_MHz": 229, "highest_NQR_line_MHz": 115}, "In": {"Vzz_1e21_V_per_m2": -10.4, "asymmetry": 0.0, "isotope": "115In", "quadrupole_coupling_size_MHz": 193, "highest_NQR_line_MHz": 32.2}, "Sn": {"Vzz_1e21_V_per_m2": -13.5, "asymmetry": 0.0}}}, "ground_state": {"method": "r²SCAN", "program": "dft", "energy_above_hull_meV_per_atom": 37, "magnetic_order": "none"}, "notes_on_the_results": {"notes": ["By Löwdin's projections in the DFT code, Au1's d orbitals hold 9.74 electrons, and dxy + dx²−y² − (dxz + dyz)/2 − dz² is +0.06, with z along the axis of Vzz; Au2's d orbitals hold 9.71 electrons, and dxy + dx²−y² − (dxz + dyz)/2 − dz² is +0.01, with z along the axis of Vzz. These counts move charge from anions to cations, so they compare only between sites with like neighbours, and to about 0.03 electron. A positive imbalance makes Vzz more positive, but uneven p orbitals, which aren't counted, often outweigh it.", "The gradient at Au1 and Au2 is less sure than the known error says. Those of linear gold(I) were 11 to 38% too small, and those of square-planar gold(III) up to 1.9 mm/s off, most of all where the measured one is near zero.", "At In and Sn, a coarser mesh of k-points may change the gradient by up to a quarter, or by 0.04 × 10²¹ V/m² where it is small."]}, "run_times": {"this_property": ["r²SCAN single point with electric field gradients (8 atoms, 3,200 k-points): 1.9 min on 4 vCPUs (Intel Xeon).", "r²SCAN single point with electric field gradients on a coarser k-mesh as a check (8 atoms, 1,152 k-points): 40 s on 4 vCPUs (Intel Xeon).", "r²SCAN single point (8 atoms, 600 k-points): 20 s on 4 vCPUs (AMD EPYC).", "Together these used 12 vCPU-minutes."]}}